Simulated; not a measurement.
{"formula": "MgCr3(SO4)6", "space_group": "P1", "property": "magnetic ordering temperature, exchange couplings and magnons", "method": {"name": "r²SCAN+U (U = 1 eV on Cr) fit to collinear orders' energies, with a classical Monte Carlo", "program": "The DFT code and UppASD 6.0.2", "known_error": "On oxides and fluorides with a U it was mostly too low, and came within a quarter of the measured ordering temperature for 7 of 9 in our first test but only 1 of 11 in a second, where it gave 0.1 to 2 times the measured one, and it was far too high for a ferromagnetic iodide."}, "notes": ["The couplings are from the energies of collinear orders, with the relaxed crystal held. 27 runs were made, in cells of up to 68 atoms. The k-meshes have 24 to 48 points.", "The Curie–Weiss temperature is much rougher than an ordering temperature, and can have the wrong sign where couplings compete.", "A coupling's neighbours are the number of such pairs that an atom of its first site has, on average.", "With a U the couplings and magnons may still be too strong. Classical spins order too low, which can hide that in the temperature.", "An element's sites are numbered as they come in the structure.", "The remaining notes are on the crystal's structure and ground state.", "In our tests on oxides, the gap in r²SCAN with a U missed measured ones by 0.5 eV on average, and was about as often too wide as too narrow.", "r²SCAN+U can choose the wrong magnetic order, or give one to a crystal that really has none."], "caution": "Some of these results are doubtful; see the notes after them.", "values": {"curie_temperature_K": 61, "mean_field_temperature_K": 107, "curie_weiss_temperature_K": 81, "model_keeps_the_order": true, "magnon_bandwidth_meV": 50, "spin_wave_stiffness_meV_Å2": 63, "exchange_stiffness_pJ_per_m": 0.46, "mean_spins_with_what_they_induce_μB": {"Cr1": 3.0, "Cr2": 2.0, "Cr3": 3.0}, "chief_couplings": [{"pair": "Cr2–Cr3", "distance_Å": 4.62, "neighbours": 1, "J_meV": 2.9}, {"pair": "Cr2–Cr3", "distance_Å": 5.47, "neighbours": 1, "J_meV": 4.2}, {"pair": "Cr2–Cr3", "distance_Å": 5.54, "neighbours": 1, "J_meV": 5.0}, {"pair": "Cr2–Cr3", "distance_Å": 5.61, "neighbours": 1, "J_meV": 0.8}, {"pair": "Cr1–Cr2", "distance_Å": 4.74, "neighbours": 1, "J_meV": 12.3}, {"pair": "Cr1–Cr2", "distance_Å": 4.86, "neighbours": 1, "J_meV": 6.1}, {"pair": "Cr1–Cr2", "distance_Å": 4.87, "neighbours": 1, "J_meV": 5.5}, {"pair": "Cr1–Cr3", "distance_Å": 6.1, "neighbours": 1, "J_meV": 1.1}]}, "structure": {"cell": {"a": 8.202, "b": 8.115, "c": 8.774, "alpha": 62.92, "beta": 63.82, "gamma": 60.91}, "sites": [["Mg", "1a", -0.0065, 0.0139, 0.0083], ["Cr", "1a", 0.1741, 0.5161, 0.2997], ["Cr", "1a", 0.4709, 0.7994, 0.4243], ["Cr", "1a", 0.6811, 0.0129, 0.8088], ["S", "1a", 0.0762, 0.111, 0.6021], ["S", "1a", 0.3019, 0.8934, 0.1155], ["S", "1a", 0.3674, 0.409, 0.6139], ["S", "1a", 0.5474, 0.1992, 0.1173], ["S", "1a", 0.7847, 0.7023, 0.5996], ["S", "1a", 0.861, 0.6444, 0.1051], ["O", "1a", 0.0559, 0.5446, 0.1347], ["O", "1a", 0.116, 0.2732, 0.4422], ["O", "1a", 0.0998, 0.1172, 0.755], ["O", "1a", 0.1555, 0.0911, 0.0814], ["O", "1a", 0.1931, 0.462, 0.7506], ["O", "1a", 0.2109, 0.9171, 0.5709], ["O", "1a", 0.2162, 0.7675, 0.1082], ["O", "1a", 0.3257, 0.8026, 0.2957], ["O", "1a", 0.3383, 0.4363, 0.4476], ["O", "1a", 0.4225, 0.396, 0.1363], ["O", "1a", 0.486, 0.5361, 0.5586], ["O", "1a", 0.4478, 0.059, 0.2552], ["O", "1a", 0.4909, 0.8776, 0.9802], ["O", "1a", 0.5008, 0.2004, 0.6633], ["O", "1a", 0.5677, 0.2065, 0.9383], ["O", "1a", 0.5918, 0.8206, 0.5518], ["O", "1a", 0.7224, 0.6904, 0.273], ["O", "1a", 0.7356, 0.14, 0.1413], ["O", "1a", 0.8001, 0.826, 0.6705], ["O", "1a", 0.7861, 0.5102, 0.7194], ["O", "1a", 0.8175, 0.5364, 0.0485], ["O", "1a", 0.8645, 0.8474, 0.9647], ["O", "1a", 0.8755, 0.1328, 0.6337], ["O", "1a", 0.945, 0.6967, 0.4282]], "relaxed_in": "r²SCAN+U (U = 1 eV on Cr)", "starting_structure": "a calculated one from the Materials Project"}, "ground_state": {"method": "r²SCAN+U", "program": "dft", "energy_above_hull_meV_per_atom": 75, "magnetic_order": "ferromagnetic"}, "notes_on_the_results": {"notes": ["They are fitted to E = −Σ J e·e over pairs of unit vectors, so a positive J favours parallel spins. There are 16 couplings, out to 8.1 Å, which take in those of longer bonds. Of the couplings, 8 are too small to tell from none, and taken as none. The fit has no separate term for one bond within that reach, at 8.12 Å, so its coupling is either missing or taken in by others. The fit misses the energies by 0.26 meV per spin, where those energies span 25 meV per spin. With only 7 of the couplings it misses by 0.47, so the others may be standing in for something else, and the results are rough.", "All of one atom's couplings add up to: Cr1 +25.0, Cr2 +36.8, Cr3 +14.0 meV.", "In the model this order is stable against every small turn, so no spiral, canting or other order lies lower.", "The magnons are from linear spin-wave theory without anisotropy. Their stiffness is the geometric mean of three principal values that run from 32 to 110 meV Å².", "With the same couplings, quantum spins that all had one S would have mean-field and Curie–Weiss temperatures (S + 1)/S times as large as these classical ones. But the model's moments differ in size, and if the real spins do too, no such factor holds.", "The remaining notes are on the crystal's structure and ground state.", "Another structure of this formula, one from the Materials Project in space group R3, lies 62 meV per atom below the crystal."]}, "run_times": {"this_property": ["r²SCAN+U single point, 27 runs (spin-polarised): from 35 s to 2.8 min (both of those: 68 atoms, 24 k-points) on 16 vCPUs, summing to 38 min.", "UppASD, classical Heisenberg Monte Carlo temperature scan with the model's ground state and spin waves (3 spins and 8 couplings per cell, supercells of some thousands of spins): 18 s on 16 vCPUs (AMD EPYC).", "Together these used 10 vCPU-hours."]}}